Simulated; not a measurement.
{"formula": "Sm2O2S", "space_group": "P-3m1", "property": "phonon spectrum", "method": {"name": "harmonic phonons by finite displacements in r²SCAN", "program": "Our DFT code for the forces and phonopy 4.13 for the interpolation, with our own scripts for the force constants and sums", "known_error": "In our tests of r²SCAN on insulators without moments, the highest optical frequency at Γ, without any longitudinal shift, was typically 1.3% from the measured one (91 crystals) and the entropy at 298 K 1.2% (62), with nine in ten within about 6 and 4%, but one soft polar mode was 30% too low."}, "notes": ["The force constants are from frozen waves at 8 distinct wavevectors, on a superlattice that is at least 13 Å across.", "The LO–TO splitting is from Born charges and ε∞ found by perturbation theory in our DFT code with r²SCAN.", "The optical frequencies at Γ are without the shift of the longitudinal modes.", "The sums over the modes are given whether or not the crystal survives to each temperature, and leave out anharmonicity and thermal expansion.", "The sums also lack the part of the 4f electrons that are held in the core.", "An instability between the calculated wavevectors could be missed, as could a weak one to a uniform strain.", "The Debye temperature is that of a Debye spectrum with the same mean frequency, and can lie far from the usual one, which rests on the sound waves.", "The dispersion's lines are in the reciprocal axes of the conventional cell, and run from Γ up to the wave that doubles the primitive cell. A point with * is interpolated, which is least sure for the lowest branches, and can make a real mode imaginary. At ζ = 0 the longitudinal modes have their shift for that direction.", "Our tests of these vibrations against measurement had no crystal with a partly filled 4f shell in the core.", "The remaining notes are on the crystal's structure and ground state.", "Sm is calculated as trivalent, with its 4f electrons held in the core, so their moment and levels are left out. Its PAW file is pslibrary's, regenerated with an added f projector that was set by agreement with VASP.", "Sm's empty 4f level may really lie below the conduction band, and narrow the gap.", "The gap in r²SCAN is usually too narrow, unless a real 4f level lies inside it."], "structure": {"cell": {"a": 3.9, "c": 6.737}, "sites": [["Sm", "2d", "1/3", "2/3", 0.2816], ["O", "2d", "1/3", "2/3", 0.6289], ["S", "1a", 0, 0, 0]], "relaxed_in": "r²SCAN", "starting_structure": "a measured one from the Crystallography Open Database"}, "values": {"has_imaginary_modes": false, "highest_frequency_cm-1": 545, "optical_frequencies_at_gamma_cm-1": [108, 108, 199, 201, 201, 243, 361, 361, 422, 422, 434, 446], "highest_longitudinal_frequency_at_gamma_cm-1": 544, "frequencies_at_zone_boundary_cm-1": {"A": [63, 63, 89, 89, 107, 154, 200, 200, 329, 365, 365, 419, 419, 444, 545], "L": [91, 101, 128, 129, 186, 214, 214, 239, 246, 321, 351, 362, 425, 488, 512], "M": [95, 120, 125, 127, 186, 197, 216, 233, 251, 320, 351, 363, 425, 481, 519]}, "dispersion_cm-1": {"(ζ, 0, 0)": {"ζ = 0": [0, 0, 0, 108, 108, 199, 201, 236, 243, 361, 422, 422, 434, 446, 510], "ζ = 1/8*": [35, 40, 66, 111, 122, 193, 204, 238, 242, 357, 389, 421, 435, 461, 512], "ζ = 1/4": [65, 74, 117, 122, 151, 180, 210, 240, 243, 341, 359, 410, 423, 480, 513], "ζ = 3/8*": [86, 101, 123, 140, 179, 182, 215, 236, 248, 325, 346, 382, 426, 483, 516], "ζ = 1/2": [95, 120, 125, 127, 186, 197, 216, 233, 251, 320, 351, 363, 425, 481, 519]}, "(ζ, ζ, 0)": {"ζ = 0": [0, 0, 0, 108, 108, 199, 201, 236, 243, 361, 422, 422, 434, 446, 510], "ζ = 1/6*": [79, 83, 122, 135, 157, 176, 214, 241, 241, 341, 352, 397, 426, 488, 507], "ζ = 1/4": [104, 112, 126, 159, 176, 183, 225, 237, 244, 321, 341, 367, 436, 498, 498], "ζ = 1/3*": [117, 117, 124, 174, 182, 182, 232, 232, 247, 312, 348, 348, 442, 497, 497], "ζ = 1/2": [95, 120, 125, 127, 186, 197, 216, 233, 251, 320, 351, 363, 425, 481, 519]}, "(0, 0, ζ)": {"ζ = 0": [0, 0, 0, 108, 108, 199, 201, 201, 322, 361, 361, 422, 422, 446, 544], "ζ = 1/8*": [20, 20, 33, 106, 106, 195, 201, 201, 323, 361, 361, 421, 421, 445, 544], "ζ = 1/4*": [40, 40, 64, 101, 101, 182, 201, 201, 326, 363, 363, 420, 420, 445, 544], "ζ = 3/8*": [56, 56, 92, 94, 94, 165, 200, 200, 328, 364, 364, 419, 419, 444, 545], "ζ = 1/2": [63, 63, 89, 89, 107, 154, 200, 200, 329, 365, 365, 419, 419, 444, 545]}}, "density_of_states": {"bin_width_cm-1": 40, "percent_of_modes": [0, 3, 14, 10, 11, 15, 6, 2, 11, 6, 8, 2, 11, 1]}, "mean_frequency_cm-1": 265, "mean_frequency_by_element_cm-1": {"Sm": 142, "O": 402, "S": 236}, "debye_temperature_of_the_mean_frequency_K": 508, "widest_gap_cm-1": 0, "zero_point_energy_meV_per_atom": 49.2, "vibrational_free_energy_meV_per_atom": {"50 K": 49, "100 K": 47, "200 K": 34, "298 K": 13, "600 K": -92, "1000 K": -288}, "vibrational_entropy_J_per_K_mol_atoms": {"50 K": 1.8, "100 K": 6.7, "200 K": 16.8, "298 K": 24.7, "600 K": 40.7, "1000 K": 53.1}, "isochoric_heat_capacity_J_per_K_mol_atoms": {"50 K": 4.1, "100 K": 10.6, "200 K": 18.2, "298 K": 21.3, "600 K": 23.9, "1000 K": 24.6}, "isochoric_specific_heat_at_298_K_J_per_g_K": 0.292, "mean_on_site_force_constant_N_per_m": {"Sm": 213, "O": 160, "S": 110}, "rms_displacement_along_one_axis_at_298_K_Å": {"Sm": 0.064, "O": 0.076, "S": 0.076}, "rms_displacement_along_one_axis_at_0_K_Å": {"Sm": 0.031, "O": 0.054, "S": 0.049}, "rms_displacement_by_axis_at_298_K_Å": {"Sm": {"c": 0.064, "perpendicular to c": 0.064}, "O": {"c": 0.075, "perpendicular to c": 0.076}, "S": {"c": 0.071, "perpendicular to c": 0.078}}}, "ground_state": {"method": "r²SCAN", "program": "our DFT code", "energy_above_hull_meV_per_atom": 0, "magnetic_order_without_4f_moments": "none"}, "notes_on_the_results": {"notes": ["The zone's boundary is listed only where a wave doubles the cell. The softest mode there has 92% of its kinetic energy on Sm, and moves the atoms mostly perpendicular to c. Sm moves furthest.", "The spectrum has no gap wider than 6 cm⁻¹."]}, "run_times": {"this_property": ["Our DFT code, r²SCAN single point, 22 runs: from 7 s (5 atoms, 192 k-points) to 30 s (10 atoms, 96 k-points) on 4 vCPUs (AMD EPYC), summing to 6.7 min.", "Our DFT code, r²SCAN single point, 19 runs (20 atoms, 48 k-points): 10 to 16 s each on 16 vCPUs (AMD EPYC), summing to 4.2 min.", "Our DFT code, r²SCAN DFPT permittivity and Born charges with their ground state (5 atoms, 144 k-points, 144-point k-mesh for the field's response in a reduced basis, 400-point k-mesh for the sum of the electric susceptibility): 57 s on 4 vCPUs (AMD EPYC).", "phonopy, phonon spectrum and thermal properties from given force constants (5 atoms): 2 s on 4 vCPUs (AMD EPYC).", "phonopy, phonon density of states from given force constants (5 atoms): 1 s on 4 vCPUs (AMD EPYC).", "phonopy, phonon dispersion from given force constants (5 atoms): 1 s on 4 vCPUs (AMD EPYC).", "Together these used 99 vCPU-minutes."]}}